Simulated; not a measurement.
{"formula": "La4P2Cl3", "space_group": "P-3m1", "property": "optical response and colour of a metal", "method": {"name": "r²SCAN+rVV10", "program": "dft", "known_error": "In our tests on 21 metals, its reflectance near 633 nm missed the measured one by 4 percentage points in the median, but by 19 to 28 in copper, TiN and AuAl₂, and in an earlier test by 38 in VN."}, "notes": ["The spectrum is that of independent particles, without local fields or spin–orbit coupling. The free electrons' damping isn't calculated, but taken as 0.1 eV. The transitions between bands are smeared by 0.1 eV, and their lifetimes, which would smooth peaks and dips, are left out.", "A reflectance is a flat surface's at normal incidence, and the colour is that of its mirror reflection in daylight. They and ε are means over polarisations. The film is free-standing and has that mean ε, and the sunlight is AM1.5G. The sphere is far smaller than the wavelength, and a value for a range is a mean over photon energy. The dip is the lowest clear local minimum from 390 to 750 nm, and its place is only rough.", "Local fields would change ε most for light polarised perpendicular to its layers. r²SCAN+rVV10 misplaces the f levels of La, so the transitions from or to them are unreliable.", "The lowest plasmon is taken as the first energy at which ε₁ rises through zero with an ε₂ under 2, or under 5 if that zero is sharp. The strongest peak of energy loss can lie far higher."], "caution": "Some of these results are doubtful; see the notes after them.", "structure": {"cell": {"a": 4.213, "c": 16.271}, "sites": [["La", "2c", 0, 0, 0.3125], ["La", "2d", "1/3", "2/3", 0.1139], ["P", "2d", "1/3", "2/3", 0.7878], ["Cl", "1a", 0, 0, 0], ["Cl", "2d", "1/3", "2/3", 0.4151]], "relaxed_in": "r²SCAN+rVV10", "starting_structure": "a calculated one from the Alexandria database"}, "values": {"unscreened_plasma_energy_of_free_electrons_eV": 3.12, "least_unscreened_plasma_energy_over_polarisations_eV": 0.14, "polarisation_of_plasmon_and_onset": "across c", "lowest_plasmon_eV": 1.88, "interband_onset_eV": null, "width_of_clear_window_above_plasmon_eV": 0.28, "reflectance_percent": {"450 nm": 19, "550 nm": 10, "633 nm": 9, "650 nm": 15}, "permittivity_at_633_nm": {"ε1": 0.62, "ε2": 1.2}, "dip_in_reflectance": {"wavelength_nm": 600, "reflectance_percent": 6}, "interband_ε2": {"0.5 eV": 28, "0.75 eV": 7.5, "1 eV": 5.7, "1.25 eV": 14, "1.5 eV": 3.4, "2 eV": 1.1, "3 eV": 3.8, "5 eV": 3.8}, "colour_CIELAB": {"L*": 38, "a*": 2, "b*": -21, "C*": 21}, "sunlight_absorbed_by_an_opaque_piece_percent": 55, "daylight_through_a_10_nm_film_percent": 84, "width_of_hyperbolic_range_eV": 0.2, "absorption_of_a_small_sphere_in_water_um2_per_um3": {"400 to 700 nm": 13, "700 to 1350 nm": 28}, "mean_interband_ε2_from_800_to_2500_nm": 12}, "ground_state": {"method": "r²SCAN+rVV10", "program": "dft", "energy_above_hull_meV_per_atom": 7, "magnetic_order": "none"}, "notes_on_the_results": {"notes": ["The free electrons' plasma energy is 3.12 eV (3.8 across c and 0.1 along c). The plasmon is given for light polarised across c, where the crystal conducts best. With the transitions between bands, the lowest plasmon lies at 1.88 eV, where that polarisation's ε₁ rises through zero and ε₂, with the free electrons' part, is 1.2. By axis, the lowest plasmons are: 1.88 eV across c and 1.91 eV (a zero at 0.83 eV is too damped) along c.", "Up to 8 eV, the mean ε₂ of the transitions between bands has local peaks of 14 at 1.2 eV, 4.5 at 3.2 eV, 6.9 at 4.7 eV and 5.3 at 6.1 eV. For light polarised across c, the ε₂ of the transitions between bands is already over 1 at 0.3 eV, the lowest energy that is looked at, so no onset is given. But it falls under 1 higher up. Counting only energies below 5 eV, it stays there longest from 1.81 eV, and that stretch ends at 2.16 eV. It stays under 1 from the plasmon up to 2.16 eV, which is a clear window of 0.28 eV.", "At 633 nm, depending on the polarisation, it reflects 7% across c and 11% along c, a contrast of 4 points.", "Between 0.5 and 5 eV, a small sphere of it in water absorbs with its most prominent peak at 1.58 eV, where its cross-section for each volume is 80 μm² per μm³ and ε is −3.3 + 1.5i for the polarisation that absorbs most. The sphere's plasmon needs ε₁ near −3.5 and a small ε₂.", "From 0.3 eV, the lowest energy that is looked at, to 0.50 eV the crystal is hyperbolic: ε₁ is negative for one polarisation and positive for another, and in both larger in size than ε₂. The loss matters least at 0.42 eV, where ε is −99 + 36i across c and 59 + 20i along c. Its upper end is set by the positive ε₁, and just beyond it ε is 53 + 57i along c.", "Along the direction that has next to no free electrons, ε₁ is negative near 1.6 eV, just above a strong transition between bands. Local fields would move that resonance up, and its lifetime, which the smearing here gives no far tail, would weaken it. So a contrast, a colour or a hyperbolic range that rests on it is unreliable."]}, "run_times": {"this_property": ["r²SCAN+rVV10 single point with independent-particle optics (9 atoms, 300 k-points, 155 bands, k·p interpolation between the k-points): 43 s on 4 vCPUs (AMD EPYC)."]}}